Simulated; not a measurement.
{"formula": "CaTa4O11", "space_group": "P6_322", "property": "the gap's shift by zero-point motion and by warming, and its slope", "method": {"name": "the gap with temperature, starting from the crystal as relaxed in r²SCAN", "program": "VASP 6.6.1; our DFT code; the learned potential PET-OMAD; the learned potential PET-MAD", "settings": {"functional": "r2SCAN"}, "run_in": "r²SCAN", "by_quantity": ["band gap: r²SCAN's gap plus its shift to 300 K, by r²SCAN's harmonic phonons, and in part a learned potential's expansion of a structure that it relaxed and DFT didn't", "slope of the gap with temperature, zero-point shift of the gap: r²SCAN's harmonic phonons, and in part a learned potential's expansion of a structure that it relaxed and DFT didn't"], "in_general": "Second-order perturbation theory (Allen, Heine and Cardona, non-adiabatic) shifts the ground state's band edges by PBEsol's or r²SCAN's harmonic phonons, corrected for long polar waves. Thermal expansion comes from a learned potential, which relaxes the crystal itself, and its effect from the ground state's method. Anharmonicity, spin–orbit coupling and excitons are omitted. PBE's zero-point shifts mostly lie within 25% of measured ones (Miglio and others, 2020), and slopes are usually too gentle. A run that names no functional takes r²SCAN where the tool allows that for the crystal, and otherwise PBEsol. In our tests on 15 crystals, r²SCAN's zero-point shifts were 40% over measured ones at the median. PBEsol's shifts are ABINIT's or Quantum ESPRESSO 7.5's, with our own pseudopotentials. r²SCAN's are VASP's, from displaced supercells. Our scripts join the sums and work out α, the expansion, supercells' force constants and, outside ABINIT, the longest waves."}, "caution": "Some of these results are doubtful; see the notes after them.", "values": {"zero-point_shift_of_the_gap_with_r²SCAN's_phonons_in_meV": -596, "shift_of_the_gap_at_300_K_from_the_static_crystal's_with_r²SCAN's_phonons_in_meV": -702, "change_of_the_gap_with_temperature_near_300_K_with_r²SCAN's_phonons_in_meV/K": -0.627, "change_of_the_gap_with_temperature_near_300_K_at_a_fixed_lattice_with_r²SCAN's_phonons_in_meV/K": -0.569, "zero-point_shift_of_the_gap_at_a_fixed_lattice_with_r²SCAN's_phonons_in_meV": -575, "shift_of_the_gap_at_300_K_at_a_fixed_lattice_with_r²SCAN's_phonons_in_meV": -670, "band_gap_at_300_K_with_r²SCAN's_phonons_in_eV": 3.39, "Fröhlich_coupling_α_of_the_more_strongly_coupled_carrier_with_r²SCAN's_phonons": 5.8}, "structure": {"cell": {"a": 6.222, "c": 12.287}, "sites": [["Ca", "2c", "1/3", "2/3", 0.25], ["Ta", "2d", "1/3", "2/3", 0.75], ["Ta", "6g", 0.6414, 0, 0], ["O", "4f", "1/3", "2/3", 0.034], ["O", "6g", 0.2457, 0, 0], ["O", "12i", 0.0545, 0.4343, 0.6557]], "relaxed_in": "r²SCAN", "starting_structure": "a measured one from the Crystallography Open Database"}, "notes_on_the_results": {"notes": ["The gap with temperature, by the non-adiabatic theory of Allen, Heine and Cardona in VASP, with r²SCAN's electrons and harmonic phonons in the ground state's own cell. Between the ground state's band edges this calculation has a gap of 4.09 eV.", "At a fixed lattice, zero-point motion moves the valence edge (at A) by +285 meV and the conduction edge (at a point near k = (0.32, 0.32, 0.2)) by −290, and so the gap by −575. At 300 K these are +349, −322 and −670 meV.", "For comparison, the long-range field of polar phonons alone would bind a hole by 350 meV (α = 4.3, with ⟨√m⟩² = 3.2 electron masses), and an electron by 456 meV (α = 5.8, with ⟨√m⟩² = 5.6 electron masses). That is Fröhlich's αħω, with ε∞ = 4.7, ε₀ = 34.0 and a mean polar phonon of 80 meV. The Born charges and ε∞ are by perturbation theory in our DFT code, with r²SCAN.", "The phonons' mean energy is 47 meV. The atoms' root mean square displacements along one axis at 0 and 300 K are, in pm: O 5.5 and 8.2; Ca 5.1 and 9.0; Ta 2.7 and 6.1.", "The thermal expansion is by the quasi-harmonic approximation to first order, in the learned potential PET-OMAD, on a structure that the potential relaxed and DFT didn't. Put on the ground state's own cell, it changes the volume by +0.56% at 0 K and +0.80% at 300 K, by which temperature it has changed a by +0.40% and c by +0.01%. In r²SCAN that moves the gap by −21 and −32 meV, with a slope of −0.058 meV/K near 300 K. A second learned potential, PET-MAD, gives its own expansion, likewise of a structure that it relaxed, by which the gap in r²SCAN moves by −23 and −35 meV, with a slope of −0.069 meV/K. Such potentials' expansions are typically 10 to 20% off measurement, and they often err on which axis expands more.", "In all, the gap lies −596 meV from the static crystal's at 0 K, and −702 meV at 300 K. Near 300 K it changes by −0.627 meV/K: −0.569 by vibrations and −0.058 by expansion. With r²SCAN's static gap of 4.09 eV, that leaves 3.39 eV at 300 K.", "The phonons were calculated in one supercell, of 96 atoms and with one wave vector for its electrons, and interpolated to a mesh of 12×12×8, with a correction for longer polar waves. Halving that mesh moves the shifts at 0 and 300 K by 9 and 5 meV, and the slope by 0.02 meV/K. An electron couples so strongly that it may well trap itself, which this theory leaves out. The sum's broadening, of 20 meV, makes the polar phonons' part of the slope a tenth or two too steep. The interpolation has the atoms' dipoles but not their quadrupoles, which overstates the piezoelectric coupling to sound, and can steepen the gap's fall by a few hundredths of a meV/K. Spin–orbit coupling is left out, which with Ta can change an edge and its shift."], "on_the_method": {"caveats": ["An electron couples so strongly that it may well trap itself, which this theory leaves out.", "A second learned potential, PET-MAD, gives its own expansion, likewise of a structure that it relaxed, by which the gap in r²SCAN moves by −23 and −35 meV, with a slope of −0.069 meV/K. Such potentials' expansions are typically 10 to 20% off measurement, and they often err on which axis expands more."]}}, "run_times": {"this_calculation": ["Our DFT code, r²SCAN single point, 8 runs (32 atoms): from 16 s (32 k-points) to 51 s (108 k-points) on 4 vCPUs (AMD EPYC), summing to 5.5 min.", "Our DFT code, r²SCAN DFPT permittivity and Born charges with their ground state (32 atoms, 32 k-points, further k-points of its own for the field's response): 24 s on 16 vCPUs (AMD EPYC).", "The learned potential PET-OMAD, relaxation, and quasi-harmonic phonons in supercells (32-atom unit cell): 1.9 min on 16 vCPUs (Intel Xeon).", "Our DFT code, r²SCAN single point with band energies, 7 runs (32 atoms, 32 k-points, bands at 38 k-points): 13 to 21 s each on 16 vCPUs (AMD EPYC), summing to 1.9 min.", "Our DFT code, r²SCAN single point with band energies (32 atoms, 32 k-points, bands at 1 k-point): 16 s on 4 vCPUs (AMD EPYC).", "The learned potential PET-MAD, relaxation, and quasi-harmonic phonons in supercells (32-atom unit cell): 2.5 min on 16 vCPUs (Intel Xeon)."]}}